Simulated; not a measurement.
{"step": "SiHN(CH3)2* → SiN(CH3)2* + H*", "face": "Ti₅Si₃(0001)", "about": "Part of a network of reactions for the thermal atomic layer deposition of Ti5Si3 on itself. The slab was cut from the crystal at rev-vdW-DF2's lattice (a = 7.444, c = 5.105 Å), and is 7.7 Å thick, with its lowest 53% of atoms held and Si and Ti outermost. In rev-vdW-DF2 it had the lowest surface energy of 13 endings of 3 low-index faces that aren't polar, each in its smallest cell, at chemical potentials midway between those of the film's equilibria with its two neighbouring solids. It's a magnet in rev-vdW-DF2, with up to 0.3 μB on an atom, and the learned potentials that proposed its structures take no spin. In rev-vdW-DF2's tests of this slab with Cl, CO and an adatom, a finer k-mesh than the energies' moved an energy of adsorption by up to 0.005 eV (0.2%), and more held layers by 0.08 eV (3.8%), where the percentages are of those energies' mean size. The moments lie in the slab's held underside, and the calculated crystal has none. They vary by a few μB a cell with the method and the k-mesh, at little cost in energy. r²SCAN+rVV10 would make the clean slab a stronger magnet, and 10 meV an atom lower than without spin, but that state isn't used.", "method": "Plane-wave PAW DFT in our DFT code. rev-vdW-DF2 made the structures and vibrations, from starts that learned potentials proposed, and r²SCAN+rVV10, optB88-vdW and RPBE are single points on those structures. optB88-vdW is close kin to rev-vdW-DF2, so their agreement shows little, and RPBE has no dispersion, so it binds large fragments too weakly. A star marks what is adsorbed. Each fragment is alone in its cell on a clean face, where a film that grows is crowded and rough. Energies are electronic, with no zero-point energy unless they say so. The slab is Ti54Si36, with its lowest 48 atoms held, in a cell of 1.44 nm² by 25 Å, with a dipole correction. Its k-mesh is 2×2 shifted for structures and 3×3 shifted for energies, which are extrapolated from a Gaussian smearing of 0.2 eV. Each energy had a search for lower electronic states. rev-vdW-DF2's also tested for a magnet, and the other methods have spin only where it found one. Wavenumbers are with the slab held still, so by the reduced mass the stretch of a bond to one of its atoms is too low, by up to about half where that atom is much the lighter. Reactants and products are each at their lowest found, and apart, from runs that aren't among those timed here. Atoms count as bonded within 1.22 times the sum of their covalent radii plus 0.1 Å, and hollows of different stacking aren't told apart.", "search": "The learned potential PET-MAD began 18 scans and 40 guesses with the bonds half made, and refined the lowest, which it also tried at 24 other places. Another learned potential climbed from 32 copies of the lowest tops. DFT tried 2 of the lowest paths, and a lower one may exist. Moves between sites and conformers are taken to be faster than the step. One calculator jumped between all these structures, which is the likely cause of any warning on its trajectory's energy.", "known_errors": ["Against 15 barriers of small molecules on Ru, Rh, Ir and NiAl, derived from measurements (three are those of functionals that match molecular beams, one of them RPBE), the mean absolute error was 0.41 eV (46% of the mean size) in rev-vdW-DF2, 0.50 (55%) in r²SCAN+rVV10, 0.35 (39%) in optB88-vdW and 0.16 (18%) in RPBE. On average rev-vdW-DF2 put the 7 from the gas 0.56 eV (77%) too low, the 5 splittings on the surface 0.29 eV (31%) too low and the 3 recombinations 0.28 eV (22%) too high. In rev-vdW-DF2, 29 differences between them of over 0.2 eV (0.87 on average) were 58% off, and 86% had the right sign. So rev-vdW-DF2 missed our pass mark (0.2 eV and 25%, with differences under 50% off and 85% right in sign). RPBE met it. Trends between faces are barely tested. No measured case had a halogen, a precursor or a large ligand, or was on Mo or a silicide.", "A random 162 steps were searched again on PET-MAD alone, about three times as hard and from another seed. In rev-vdW-DF2 its top was over 0.1 eV lower (about 14% of a typical barrier) in 24, and that much higher in 11. Only 10 of the lower ones were converged saddles that lead to the products, and those were at most 0.5 eV lower.", "As a test of the program alone, VASP made r²SCAN+rVV10 single points on the same structures for 1099 steps of smaller fragments without spin. Its barriers differed from our DFT code's by a mean 0.004 eV (0.6% of their mean size), and by at most 0.03."], "outcome": "The top is a saddle that was converged on DFT's forces, with a negative curvature along its mode. DFT relaxations from its two sides gave the structures before and after it. Those could stop at 0.05 eV/Å, so either may be a shelf and no true minimum.", "top_above_the_reactants_eV": {"rev-vdW-DF2": 0.68, "r²SCAN+rVV10": 0.76, "optB88-vdW": 0.74, "RPBE": 0.77, "range": "0.09 eV, 12% of their mean size (0.08 eV without RPBE)"}, "reaction_energy_eV": {"rev-vdW-DF2": -0.63, "r²SCAN+rVV10": -0.64, "optB88-vdW": -0.6, "RPBE": -0.56, "range": "0.08 eV, 13% of their mean size (0.04 eV without RPBE)", "signs": "agree"}, "rates": {"about": "By transition-state theory, at kT/h over the highest in free energy of the top and the two sides, with no tunnelling, diffusion or count of equivalent paths. Where two fragments meet, a constant is per site, and is to be multiplied by both coverages. The adsorbate's atoms vibrate harmonically on a rigid slab, with imaginary modes and those under 50 cm⁻¹ raised to that, which understates the entropy of what is loosely bound.", "°C": [200, 300, 400], "forward": {"rev-vdW-DF2_zero_point_change_to_the_top_eV": -0.07, "rev-vdW-DF2_prefactor_over_the_top_at_300_°C_per_s": "1.5e+13", "log10_rate_constant_per_s": {"rev-vdW-DF2": [6.5, 7.8, 8.6], "r²SCAN+rVV10": [5.7, 7.1, 8.0], "optB88-vdW": [5.9, 7.3, 8.2], "RPBE": [5.6, 7.0, 7.9], "range": [0.9, 0.8, 0.7], "range_without_RPBE": [0.8, 0.7, 0.6]}}, "backward": {"rev-vdW-DF2_zero_point_change_to_the_top_eV": -0.05, "rev-vdW-DF2_prefactor_over_the_top_at_300_°C_per_s": "7.0e+12", "log10_rate_constant_per_s": {"rev-vdW-DF2": [-0.7, 1.7, 3.4], "r²SCAN+rVV10": [-1.6, 1.0, 2.8], "optB88-vdW": [-0.9, 1.5, 3.3], "RPBE": [-0.9, 1.6, 3.3], "range": [0.9, 0.7, 0.6], "range_without_RPBE": [0.9, 0.7, 0.6]}}}, "in_rev-vdW-DF2": {"apart": {"SiHN(CH3)2*": "N to 1 Ti; Si to 3 Ti; H to 1 Ti", "SiN(CH3)2*": "N to 1 Ti; Si to 1 Si and 3 Ti", "H*": "H to 3 Ti"}, "along_the_path": {"before": {"eV_against_the_top_on_the_structures_mesh": -0.66, "parting_Si10–H11_Å": 1.6, "bonded": "N to 1 Ti; Si to 3 Ti; H to 1 Ti"}, "top": {"eV_against_the_top_on_the_structures_mesh": 0.0, "parting_Si10–H11_Å": 1.94, "bonded": "N to 1 Ti; Si to 3 Ti; H to 2 Ti"}, "after": {"eV_against_the_top_on_the_structures_mesh": -0.11, "parting_Si10–H11_Å": 2.54, "bonded": "N to 1 Ti; Si to 1 Si and 2 Ti; H to 1 Si and 2 Ti"}}, "at_the_top": {"bonds_to_the_slab_Å": {"N5–Ti(s)": [2.25], "Si10–Ti(s)": [2.46, 2.6, 2.75], "H11–Ti(s)": [1.84, 2.05]}, "own_bonds_Å": {"C1–N5": 1.48, "N5–C6": 1.48, "N5–Si10": 1.86}, "bader_charge_e": -1.02, "bader_charges_e": {"C1": 0.3, "N5": -1.38, "C6": 0.3, "Si10": 0.22}, "work_function_eV": {"clean": 4.54, "with_it": 4.19}, "d_band_centre_of_the_bonded_atoms_when_clean_eV": 0.95, "moment_of_the_cell_μB": {"clean": 2.07, "with_it": 0.52}, "largest_move_of_a_slab_atom_Å": 0.26, "wavenumbers_cm-1": "229i 91 105 148 184 211 223 243 254 335 346 443 556 681 904 1010 1074 1096 1125 1204 1385 1411 1417 1429 1438 1446 1498 2910 2913 2973 2976 3014 3030", "structure_Å": "C1 0.00 0.00 2.97; H2 0.17 -1.09 2.89; H3 -0.13 0.26 4.04; H4 0.89 0.51 2.59; N5 -1.21 0.37 2.20; C6 -2.38 -0.23 2.88; H7 -2.37 0.03 3.95; H8 -3.31 0.11 2.43; H9 -2.33 -1.33 2.79; Si10 -1.43 2.14 1.69; H11 0.24 1.54 0.92; Ti(s) -1.03 0.25 -0.04; Ti(s) -2.70 3.14 -0.16; Ti(s) 0.40 3.01 -0.17"}}, "doubts": ["Some of these results are doubtful; see the notes after them."], "notes_on_the_results": {"doubts": ["SiHN(CH3)2* has no spin in r²SCAN+rVV10, which would make the slab a stronger magnet. Its energy includes rev-vdW-DF2's change with spin less the clean slab's, of -0.01 eV.", "SiHN(CH3)2* had the program's warning on its electronic state: unconfirmed state.", "SiN(CH3)2* has no spin in r²SCAN+rVV10, which would make the slab a stronger magnet. Its energy includes rev-vdW-DF2's change with spin less the clean slab's, of -0.01 eV.", "SiN(CH3)2* had the program's warning on its electronic state: unconfirmed state.", "H* has no spin in r²SCAN+rVV10, which would make the slab a stronger magnet. Its energy includes rev-vdW-DF2's change with spin less the clean slab's, of -0.03 eV.", "H* had the program's warning on its electronic state: changed order, unconfirmed state.", "The top has no spin in r²SCAN+rVV10, which would make the slab a stronger magnet. Its energy includes rev-vdW-DF2's change with spin less the clean slab's, of -0.01 eV.", "The top had the program's warning on its electronic state: unconfirmed state."]}, "run_times": ["a search for a fragment's poses with the learned potential PET-MAD (101 atoms): 768 s on 16 vCPUs (AMD EPYC).", "a search for a step's saddles with the learned potential PET-MAD (101 atoms): 1,749 s on 16 vCPUs (Intel Xeon).", "rev-vdW-DF2 search for a saddle and its ends in our DFT code, with the learned potential PET-MAD choosing the steps, 2 runs (101 atoms): 1,192 to 1,932 s each on 16 vCPUs (AMD EPYC).", "rev-vdW-DF2 relaxation of a slab in our DFT code (90 atoms): 360 s on 16 vCPUs (AMD EPYC).", "rev-vdW-DF2 single point on a slab in our DFT code, with a search for lower electronic states, 4 runs (90 to 101 atoms): 38 to 9,352 s each on 16 vCPUs (AMD EPYC, Intel Xeon).", "r²SCAN+rVV10 single point on a slab in our DFT code, with a search for lower electronic states, 2 runs (90 to 101 atoms): 334 to 381 s each on 16 vCPUs (AMD EPYC, Intel Xeon).", "optB88-vdW single point on a slab in our DFT code, with a search for lower electronic states (90 atoms): 889 s on 16 vCPUs (AMD EPYC).", "RPBE single point on a slab in our DFT code, with a search for lower electronic states (90 atoms): 1,175 s on 16 vCPUs (AMD EPYC).", "searches for saddles and their ends with a learned potential, and not DFT (101 atoms): 26 s on one shared H100.", "rev-vdW-DF2 single point on a slab in our DFT code, with a search for lower electronic states (101 atoms): 720 s on 32 vCPUs (AMD EPYC).", "optB88-vdW single point on a slab in our DFT code, with a search for lower electronic states (101 atoms): 1,054 s on 32 vCPUs (AMD EPYC).", "RPBE single point on a slab in our DFT code, with a search for lower electronic states (101 atoms): 571 s on 32 vCPUs (AMD EPYC).", "rev-vdW-DF2 force constants of an adsorbate by finite differences in our DFT code, 2 runs (101 atoms): 2,240 to 2,281 s each on 16 vCPUs (Intel Xeon)."]}